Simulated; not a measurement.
{"formula": "Ca2MgFeSi4O12", "space_group": "C2", "property": "phonon spectrum", "method": {"name": "harmonic phonons by finite displacements in r²SCAN+U", "program": "Our DFT code for the forces and phonopy 4.13 for the interpolation, with our own scripts for the force constants and sums", "known_error": "In our tests of r²SCAN, 11 of 136 crystals with a measured structure had an imaginary mode, and in 7 crystals whose lowest mode was at 20i to 73i cm⁻¹, VASP's lay within 9 cm⁻¹ of it."}, "notes": ["The force constants are from frozen waves at 6 distinct wavevectors, on a superlattice that is at least 10 Å across.", "The LO–TO splitting is from Born charges and ε∞ found by perturbation theory in our DFT code with PBEsol+U, on the crystal as relaxed in PBEsol+U, with a U of 3.5 eV on Fe, so the longitudinal modes and the highest frequency are less sure than the rest.", "The optical frequencies at Γ are without the shift of the longitudinal modes.", "The zone's boundary is listed only where a wave doubles the cell.", "The dispersion's lines are in the reciprocal axes of the conventional cell, and run from Γ up to the wave that doubles the primitive cell. A point with * is interpolated, which is least sure for the lowest branches, and can make a real mode imaginary. At ζ = 0 the longitudinal modes have their shift for that direction.", "A negative frequency is an imaginary one.", "Wavevectors q are in the reciprocal axes of the conventional cell.", "The remaining notes are on the crystal's structure and ground state.", "In our tests on oxides, the gap in r²SCAN with a U missed measured ones by 0.5 eV on average, and was about as often too wide as too narrow.", "r²SCAN+U can choose the wrong magnetic order, or give one to a crystal that really has none."], "caution": "Some of these results are doubtful; see the notes after them.", "values": {"has_imaginary_modes": true, "most_imaginary_frequency_cm-1": -198, "most_imaginary_at": "q = (1, 0, 0)", "highest_frequency_cm-1": 1150, "optical_frequencies_at_gamma_cm-1": [109, 125, 131, 152, 156, 163, 173, 187, 187, 216, 225, 233, 235, 245, 260, 280, 282, 290, 302, 312, 316, 328, 341, 344, 351, 361, 364, 379, 384, 406, 407, 442, 443, 466, 488, 492, 499, 505, 505, 525, 548, 621, 657, 674, 706, 861, 862, 888, 909, 951, 960, 966, 1010, 1027, 1033, 1049, 1064], "highest_longitudinal_frequency_at_gamma_cm-1": 1125, "frequencies_at_zone_boundary_cm-1": {"q = (1, 0, 0)": [-198, 99, 114, 125, 134, 140, 142, 152, 179, 196, 196, 207, 208, 224, 224, 229, 253, 256, 276, 293, 302, 310, 311, 317, 324, 338, 355, 358, 360, 371, 371, 387, 400, 411, 444, 446, 463, 478, 487, 503, 506, 512, 514, 573, 645, 661, 689, 692, 861, 862, 913, 925, 945, 959, 971, 989, 1012, 1027, 1049, 1150], "q = (1, 0, 1/2)": [-139, 136, 140, 141, 150, 168, 173, 182, 185, 194, 199, 208, 209, 218, 238, 251, 254, 276, 281, 294, 300, 306, 314, 318, 318, 326, 340, 350, 354, 356, 382, 397, 410, 424, 428, 435, 448, 456, 479, 480, 537, 543, 554, 560, 625, 628, 679, 682, 910, 912, 922, 924, 945, 957, 971, 986, 988, 1031, 1078, 1079], "q = (1/2, 1/2, 0)": [-55, 83, 98, 107, 113, 139, 147, 149, 163, 166, 180, 192, 213, 221, 234, 246, 256, 264, 274, 281, 296, 306, 316, 329, 332, 337, 342, 352, 364, 368, 374, 395, 402, 407, 443, 454, 468, 469, 493, 504, 511, 517, 538, 555, 629, 659, 686, 700, 861, 862, 907, 912, 961, 967, 977, 1008, 1014, 1036, 1057, 1130], "q = (1/2, 1/2, 1/2)": [75, 98, 116, 137, 140, 157, 164, 168, 182, 195, 204, 208, 219, 228, 241, 247, 269, 275, 288, 291, 300, 305, 310, 315, 324, 329, 334, 355, 359, 366, 376, 381, 417, 419, 423, 436, 454, 464, 471, 478, 535, 549, 552, 558, 641, 645, 669, 673, 892, 909, 916, 929, 959, 965, 979, 980, 1025, 1033, 1057, 1074], "q = (0, 0, 1/2)": [98, 101, 114, 130, 137, 140, 155, 156, 182, 201, 217, 223, 224, 233, 244, 254, 265, 271, 277, 281, 304, 308, 312, 316, 324, 326, 337, 345, 353, 373, 390, 391, 411, 420, 429, 430, 430, 447, 491, 498, 523, 542, 569, 576, 646, 649, 665, 669, 879, 909, 935, 942, 949, 951, 984, 986, 1038, 1041, 1048, 1063]}, "dispersion_cm-1": {"(ζ, 0, 0)": {"ζ = 0": [0, 0, 0, 109, 131, 141, 154, 156, 171, 173, 187, 188, 216, 225, 233, 235, 246, 260, 282, 290, 291, 303, 316, 328, 335, 343, 346, 351, 364, 378, 384, 398, 407, 414, 442, 448, 466, 488, 492, 499, 505, 507, 525, 549, 635, 657, 674, 707, 861, 862, 889, 909, 960, 962, 985, 1010, 1033, 1033, 1064, 1124], "ζ = 1/2*": [-101, 74, 110, 120, 129, 133, 143, 150, 156, 179, 184, 202, 214, 220, 222, 242, 246, 266, 275, 278, 299, 302, 321, 327, 333, 342, 350, 359, 365, 375, 383, 392, 400, 413, 431, 453, 468, 482, 488, 498, 508, 512, 520, 561, 639, 658, 679, 702, 861, 863, 903, 911, 957, 969, 980, 997, 1011, 1034, 1057, 1140], "ζ = 1": [-198, 99, 114, 125, 134, 140, 142, 152, 179, 196, 196, 207, 208, 224, 224, 229, 253, 256, 276, 293, 302, 310, 311, 317, 324, 338, 355, 358, 360, 371, 371, 387, 400, 411, 444, 446, 463, 478, 487, 503, 506, 512, 514, 573, 645, 661, 689, 692, 861, 862, 913, 925, 945, 959, 971, 989, 1012, 1027, 1049, 1150]}, "(0, ζ, 0)": {"ζ = 0": [0, 0, 0, 109, 125, 131, 152, 156, 163, 173, 187, 190, 225, 228, 235, 245, 250, 260, 280, 285, 290, 303, 312, 318, 335, 341, 344, 351, 361, 366, 379, 384, 406, 413, 442, 443, 482, 487, 497, 504, 505, 525, 549, 556, 621, 657, 679, 706, 861, 862, 888, 923, 951, 966, 989, 1010, 1027, 1036, 1049, 1118], "ζ = 1/2*": [-115, 73, 107, 121, 123, 128, 141, 151, 161, 162, 196, 197, 205, 220, 240, 247, 254, 261, 274, 289, 301, 305, 316, 322, 331, 336, 343, 347, 352, 373, 376, 384, 403, 417, 444, 452, 463, 475, 496, 505, 508, 519, 528, 567, 633, 661, 686, 699, 861, 862, 901, 925, 950, 963, 986, 1003, 1014, 1039, 1043, 1137], "ζ = 1": [-198, 99, 114, 125, 134, 140, 142, 152, 179, 196, 196, 207, 208, 224, 224, 229, 253, 256, 276, 293, 302, 310, 311, 317, 324, 338, 355, 358, 360, 371, 371, 387, 400, 411, 444, 446, 463, 478, 487, 503, 506, 512, 514, 573, 645, 661, 689, 692, 861, 862, 913, 925, 945, 959, 971, 989, 1012, 1027, 1049, 1150]}, "(0, 0, ζ)": {"ζ = 0": [0, 0, 0, 109, 128, 131, 153, 157, 165, 173, 187, 188, 216, 226, 233, 235, 248, 260, 281, 282, 296, 303, 316, 318, 328, 341, 344, 351, 364, 365, 380, 384, 407, 410, 442, 466, 483, 492, 499, 504, 505, 525, 548, 568, 621, 657, 674, 706, 862, 888, 909, 942, 958, 960, 967, 1010, 1029, 1033, 1064, 1072], "ζ = 1/4*": [64, 69, 110, 123, 127, 153, 161, 169, 176, 185, 198, 206, 213, 216, 232, 237, 254, 262, 273, 279, 299, 305, 313, 318, 329, 334, 346, 352, 361, 366, 374, 397, 405, 420, 428, 445, 459, 481, 501, 511, 515, 533, 537, 577, 623, 655, 671, 696, 872, 897, 921, 943, 954, 960, 966, 1002, 1033, 1035, 1057, 1069], "ζ = 1/2": [98, 101, 114, 130, 137, 140, 155, 156, 182, 201, 217, 223, 224, 233, 244, 254, 265, 271, 277, 281, 304, 308, 312, 316, 324, 326, 337, 345, 353, 373, 390, 391, 411, 420, 429, 430, 430, 447, 491, 498, 523, 542, 569, 576, 646, 649, 665, 669, 879, 909, 935, 942, 949, 951, 984, 986, 1038, 1041, 1048, 1063]}}, "density_of_states": {"bin_width_cm-1": 100, "percent_of_modes": [2, 15, 17, 18, 12, 8, 6, 0, 3, 10, 6, 1], "percent_imaginary": 1.0}, "mean_frequency_cm-1": null, "zero_point_energy_meV_per_atom": null, "vibrational_entropy_J_per_K_mol_atoms": null, "isochoric_heat_capacity_J_per_K_mol_atoms": null}, "structure": {"cell": {"a": 9.8, "b": 8.974, "c": 5.265, "beta": 105.48}, "sites": [["Ca", "2a", 0, 0, 0], ["Ca", "2b", 0, 0.6004, 0.5], ["Mg", "2a", 0, 0.39, 0], ["Fe", "2b", 0, 0.2064, 0.5], ["Si", "4c", 0.2119, 0.7047, 0.0156], ["Si", "4c", 0.2136, 0.8905, 0.5183], ["O", "4c", 0.1165, 0.3897, 0.3915], ["O", "4c", 0.1186, 0.211, 0.9053], ["O", "4c", 0.1363, 0.5493, 0.9274], ["O", "4c", 0.1382, 0.0457, 0.4274], ["O", "4c", 0.1482, 0.816, 0.7516], ["O", "4c", 0.1511, 0.7797, 0.2543]], "relaxed_in": "r²SCAN+U (U = 2.5 eV on Fe)", "starting_structure": "a calculated one from the Materials Project"}, "ground_state": {"method": "r²SCAN+U", "program": "our DFT code", "energy_above_hull_meV_per_atom": 1, "magnetic_order": "antiferromagnetic"}, "notes_on_the_results": {"notes": ["There are imaginary modes at 3 of the 6 wavevectors that were calculated. The lowest calculated mode is 198i cm⁻¹ at the zone-boundary point q = (1, 0, 0). It has 72% of its kinetic energy on O, 13% on Ca and 11% on Si. O moves furthest. So the crystal would distort at 0 K, unless zero-point motion prevents it. Heat can make such a structure stable, which harmonic phonons can't show.", "The sums over the modes don't count as values, since they need every mode to be real. With every imaginary mode, which is 1.0% of all, taken as a real one of the same size, the sums over the zone give a mean frequency of 466 cm⁻¹, a zero-point energy of 86.7 meV per atom, and at 298 K an entropy of 15.4 and a heat capacity of 16.8 J/(K·mol of atoms). The lowest gap in the spectrum runs from 581 to 614 cm⁻¹.", "The forces are those of its calculated antiferromagnetic order at 0 K."]}, "run_times": {"this_property": ["Our DFT code, r²SCAN+U single point, 277 runs (spin-polarised): from 22 s (40 atoms, 48 k-points) to 2.5 min (80 atoms, 24 k-points) on 16 vCPUs, summing to 6.0 h.", "Our DFT code, PBEsol+U single point, 3 runs (40 atoms, spin-polarised): from 15 s (24 k-points) to 51 s (84 k-points) on 16 vCPUs (AMD EPYC), summing to 90 s.", "Our DFT code, PBEsol+U search for the lowest filling of the orbitals (40 atoms, 6 k-points, spin-polarised, light settings): 4.0 min on 4 vCPUs (AMD EPYC).", "Our DFT code, PBEsol+U relaxation (40 atoms, 24 k-points, spin-polarised, 5 steps): 14 s on 16 vCPUs (AMD EPYC).", "Our DFT code, PBEsol+U single point with band energies, 2 runs (40 atoms, 84 k-points, spin-polarised): 63 s (bands at 35 k-points) and 1.7 min (bands at 67 k-points) on 16 vCPUs (AMD EPYC).", "Our DFT code, PBEsol+U DFPT permittivity and Born charges with their ground state (40 atoms, 24 k-points, 48-point k-mesh for the field's response in a reduced basis, spin-polarised): 6.9 min on 16 vCPUs (AMD EPYC).", "phonopy, phonon spectrum and thermal properties from given force constants (20 atoms): 14 s on 4 vCPUs (Intel Xeon).", "phonopy, phonon density of states from given force constants (20 atoms): 4 s on 4 vCPUs (Intel Xeon).", "phonopy, phonon dispersion from given force constants (20 atoms): 1 s on 4 vCPUs (Intel Xeon).", "Together these used 100 vCPU-hours."]}}